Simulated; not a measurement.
{"formula": "GaAlP2", "space_group": "R3m", "property": "point defect", "of": {"defect": "Ga on Al's site"}, "method": {"name": "HSE06 supercell at one k-point, with the atoms held where r²SCAN left them after a search in PBEsol, and corrected for its size", "program": "VASP 6.6.1, with our DFT code for the band gap and the permittivities, and pydefect 0.10.1 for the correction", "known_error": "This sort of defect wasn't checked systematically, but donors' levels deeper than 0.1 eV were 0.3 eV from measured ones on average, and anion vacancies' 0.5 eV."}, "notes": ["Charges from +2 to −2 were calculated, in a supercell of 48 atoms whose images lie 10.2 Å apart. There, at one mean-value k-point, away from Γ, VASP relaxed 13 defect structures with PBEsol, and then, with r²SCAN, the best at each charge that the defect held. A relaxation stops, often at its first step in the second functional, once it is predicted to gain under 4 meV more in the first or 8 meV in the second, and that gain is counted. One that runs out of steps may have up to 50 meV left. The size correction (after Kumagai and Oba) uses a static permittivity of 10.4 to 10.5 by axis.", "VASP then ran HSE06 on one of the defect's structures and on the perfect cell, with the atoms held. Those are the states that were stable in r²SCAN or might become so, and the hybrid hasn't tested any other charge. The valence-band top is the perfect cell's highest level, moved by r²SCAN's step from its k-point to the true top, and the gap of 2.3 eV is HSE06's by our DFT code.", "An electron that might trap itself beside it wasn't sought. Only the nearest neighbours are listed, so longer bonds may be left out.", "The remaining notes are on the crystal's structure and ground state.", "The gap in r²SCAN is typically 20 to 30% too narrow, by our tests."], "values": {"host_band_gap_eV": 2.26, "stable_charges": [0], "transition_levels": []}, "structure": {"cell": {"a": 3.866, "c": 18.936}, "sites": [["Ga", "3a", 0, 0, 0], ["Al", "3a", 0, 0, 0.4997], ["P", "3a", 0, 0, 0.125], ["P", "3a", 0, 0, 0.6249]], "relaxed_in": "r²SCAN", "starting_structure": "a guess, made by putting other elements into another crystal's structure, and relaxing or resizing it with learned potentials"}, "ground_state": {"method": "r²SCAN", "program": "our DFT code", "energy_above_hull_meV_per_atom": 3, "magnetic_order": "none"}, "notes_on_the_results": {"notes": ["The defect is neutral at every Fermi level, with no level found in the gap. No positive state was found to be stable in the gap. No negative state was found to be stable in the gap.", "Counting from the valence-band top, the study from r²SCAN's energies, in the same gap, has no level in the gap.", "At a charge of 0, it has 4 P at 2.37 Å, where Al had 4 P at 2.37 Å."]}, "run_times": {"this_property": ["Our DFT code, r²SCAN single point (4 atoms, 108 k-points): 4 s on 4 vCPUs (AMD EPYC).", "Our DFT code, HSE06 single point with band energies (4 atoms, 108 k-points, bands at 1 k-point): 13 s on 16 vCPUs (AMD EPYC).", "Our DFT code, r²SCAN single point with band energies (4 atoms, 256 k-points, bands at 4 k-points): 3 s on 4 vCPUs (AMD EPYC).", "Our DFT code, r²SCAN DFPT Γ-point phonons, permittivity and Born charges with their ground state (4 atoms, 196 k-points, further k-points of its own for the field's response): 23 s on 4 vCPUs (AMD EPYC).", "pydefect, finite-size charge corrections, 13 runs: 1 to 3 s each on 4 vCPUs (AMD EPYC), summing to 26 s.", "Its runs, timed or not, include those on the perfect crystal, and the semilocal search for the defect's structures."]}}